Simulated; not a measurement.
{"formula": "SrAgSn", "space_group": "Pnma", "property": "Bader charges", "method": {"name": "r²SCAN, with Bader's analysis of the density", "program": "our DFT code", "known_error": "In our tests on over 100 crystals, our DFT code's and VASP's mean charges of an element differed by 0.01 e in the median, and by about 0.3 e at most, in perchlorates, where our DFT code's match a calculation with all the electrons."}, "notes": ["A Bader charge is not an oxidation state: in a salt it's usually smaller, and in an alloy it also counts how the atoms share the space.", "Our own script averages the atoms' charges, and gives any maximum of the density on a bond between two like atoms of a non-metal or metalloid to those atoms.", "Electrons between the atoms, as in an electride, count as an atom's unless the density has a maximum there.", "The values leave out spin–orbit coupling."], "caution": "The crystal's structure or ground state is in some doubt; see the notes after the results.", "structure": {"cell": {"a": 7.957, "b": 4.891, "c": 8.384}, "sites": [["Sr", "4c", 0.0046, 0.25, 0.2036], ["Ag", "4c", 0.3119, 0.25, 0.9172], ["Sn", "4c", 0.1944, 0.25, 0.5892]], "relaxed_in": "r²SCAN", "starting_structure": "a calculated one from the Open Quantum Materials Database"}, "values": {"mean_charges_e": {"Sr": 1.37, "Ag": -0.68, "Sn": -0.69}, "mean_basin_volumes_Å3": {"Sr": 20.4, "Ag": 27.3, "Sn": 33.9}}, "ground_state": {"method": "r²SCAN", "program": "our DFT code", "energy_above_hull_meV_per_atom": 33, "magnetic_order": "none"}, "notes_on_the_results": {"notes": ["The remaining notes are on the crystal's structure and ground state.", "The crystal lies 33 meV per atom above another structure of this formula, one built by analogy with a form of EuAgSn, in space group Imm2."]}, "run_times": {"this_property": ["Our DFT code, r²SCAN single point with Bader charges (12 atoms, 300 k-points): 20 s on 16 vCPUs (Intel Xeon)."]}}